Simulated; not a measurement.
{"formula": "SrMg3Rh", "space_group": "Pm-3m", "property": "plasma frequency and Fermi velocity", "method": {"name": "r²SCAN", "program": "The DFT code and BoltzTraP2 26.3.1", "known_error": "In our tests on 28 metals, its plasma frequencies missed the measured ones by 13% in the median and were mostly too high, most of all in the magnets Fe and FeSn, at 1.7 and 2.6 times the measured."}, "notes": ["BoltzTraP2 interpolated the bands from 168 irreducible k-points. The sums over the Fermi surface are at 300 K, without spin–orbit coupling. The plasma frequency is Drude's, unscreened. All electrons are taken to have one mean free path λ, which isn't calculated. Correlations that make electrons heavier are left out."], "structure": {"cell": {"a": 5.049}, "sites": [["Sr", "1a", 0, 0, 0], ["Mg", "3c", 0, 0.5, 0.5], ["Rh", "1b", 0.5, 0.5, 0.5]], "relaxed_in": "r²SCAN", "starting_structure": "a calculated one from the Alexandria database"}, "values": {"plasma_frequency_eV": 4.73, "rms_fermi_velocity_1e5_m_per_s": 6.21, "resistivity_times_mean_free_path_1e-16_ohm_m2": 15.7}, "ground_state": {"method": "r²SCAN", "program": "dft", "energy_above_hull_meV_per_atom": 33, "magnetic_order": "none"}, "notes_on_the_results": {"notes": ["On their own k-mesh, these sums have 0.57 states per eV and atom at the Fermi level."]}, "run_times": {"this_property": ["r²SCAN single point with band energies, 5 runs (5 atoms, 500 k-points): from 5 s (bands at 35 k-points) to 14 s (bands at 320 k-points) on 4 vCPUs (AMD EPYC), summing to 51 s.", "BoltzTraP2, band interpolation and Boltzmann transport, 3 runs (5 atoms, 5 bands): from 8 s (35 irreducible k-points) to 9 s (168 irreducible k-points) on 4 vCPUs (AMD EPYC), summing to 25 s.", "Together these used 5.1 vCPU-minutes."]}}